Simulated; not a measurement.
{"formula": "ScHf2ZrAs4", "space_group": "P2/m", "property": "plasma frequency and Fermi velocity", "method": {"name": "r²SCAN", "program": "The DFT code and BoltzTraP2 26.3.1", "known_error": "In our tests on 28 metals, its plasma frequencies missed the measured ones by 13% in the median and were mostly too high, most of all in the magnets Fe and FeSn, at 1.7 and 2.6 times the measured."}, "notes": ["The sums over the Fermi surface are at 300 K, without spin–orbit coupling. The plasma frequency is Drude's, unscreened. All electrons are taken to have one mean free path λ, which isn't calculated. Correlations that make electrons heavier are left out."], "caution": "Some of these results are doubtful; see the notes after them.", "structure": {"cell": {"a": 6.648, "b": 3.832, "c": 6.655, "beta": 109.36}, "sites": [["Sc", "1a", 0, 0, 0], ["Hf", "1e", 0.5, 0.5, 0], ["Hf", "1g", 0.5, 0, 0.5], ["Zr", "1f", 0, 0.5, 0.5], ["As", "2m", 0.2532, 0, 0.7527], ["As", "2n", 0.2522, 0.5, 0.2492]], "relaxed_in": "r²SCAN", "starting_structure": "a calculated one from the Alexandria database"}, "values": {"plasma_frequency_eV": 4.99, "rms_fermi_velocity_1e5_m_per_s": 6.77, "resistivity_times_mean_free_path_1e-16_ohm_m2": 14.2, "lowest_plasma_frequency_eV": 4.8, "highest_plasma_frequency_eV": 5.11, "resistivity_times_mean_free_path_along_best_axis_1e-16_ohm_m2": 13.7, "resistivity_times_mean_free_path_along_worst_axis_1e-16_ohm_m2": 15.1}, "ground_state": {"method": "r²SCAN", "program": "dft", "energy_above_hull_meV_per_atom": 43, "magnetic_order": "none"}, "notes_on_the_results": {"notes": ["The plasma frequency is 5.11 eV at 9° from a, 5.07 along b and 4.80 at 9° from the normal to the ab plane, with a root mean square of 4.99. On their own k-mesh, these sums have 0.42 states per eV and atom at the Fermi level.", "The resistivity times λ is 13.7 × 10⁻¹⁶ Ω m² at 4° from a, 13.8 along b and 15.1 at 4° from the normal to the ab plane, with a harmonic mean of 14.2.", "A check of the slopes at some points suggests that the interpolation makes the plasma frequency about 3% too low."]}, "run_times": {"this_property": ["r²SCAN single point with band energies, 22 runs (8 atoms, 250 k-points): from 9 s (bands at 134 k-points) to 43 s (bands at 1,879 k-points) on 16 vCPUs, summing to 10 min.", "BoltzTraP2, band interpolation and Boltzmann transport, 4 runs (8 atoms, 8 bands): from 13 s (134 irreducible k-points) to 75 s (2,610 irreducible k-points) on 4 vCPUs (AMD EPYC), summing to 2.0 min.", "BoltzTraP2, band interpolation and Boltzmann transport, 2 runs (8 atoms, 8 bands): 3.5 min (7,514 irreducible k-points) and 10 min (15,392 irreducible k-points) on 32 vCPUs.", "Together these used 10 vCPU-hours."]}}